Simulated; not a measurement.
{"formula": "HgIn2Te4", "space_group": "I-42m", "property": "the electronic and static permittivities, Born charges and optical vibrations at Γ", "method": {"name": "the dielectric response, starting from the crystal as relaxed in r²SCAN+D4", "program": "our DFT code", "run_in": "r²SCAN+D4", "as_run": ["Our DFT code calculated the response to a field by perturbation theory in r²SCAN, and the vibrations at Γ from displacements in r²SCAN+D4, for the relaxed crystal."], "by_quantity": ["birefringence: r²SCAN, of the electrons alone, at long wavelengths; in size", "electronic permittivity: r²SCAN", "refractive index: r²SCAN, of the electrons alone, at long wavelengths"], "in_general": "Perturbation theory gives the electronic permittivity and, except in most magnets, the Born charges. Where it can't take the ground state's functional, another stands in. Harmonic vibrations give the ions' part. Against measurements, r²SCAN's electronic permittivity was typically 5% off (HSE06's 2%), at worst 31% high or 66% low, and the top frequency 3%. Across 120 crystals, r²SCAN's static permittivity was typically 4% off below 20, and 21% above. Our DFT code gives the electrons' response and force constants. A repeat uses VASP. Our own scripts take slopes where runs give only forces or Berry phases, impose symmetry and sum rules, find the modes, and apply Gonze and Lee's formulas.", "caveats": ["In our tests r²SCAN's ε∞ was 7% above measurement in GaAs, but 29% in Cu₂O, whose band edge has d states.", "Two orderings of Hg and In have been reported. This is the one in I-42m, and the one in I-4 is calculated apart."]}, "notes": ["Our DFT code calculated the response to a field by perturbation theory in r²SCAN, and the vibrations at Γ from displacements in r²SCAN+D4, for the relaxed crystal."], "caution": "Some of these results are doubtful; see the notes after them.", "values": {"electronic_permittivity": "9.73 (in r²SCAN)", "static_permittivity": 14.4, "refractive_index": "3.119 (in r²SCAN)", "birefringence": "0.026 (in r²SCAN)", "lowest_optical_vibration_at_Γ_in_cm⁻¹": 38, "highest_vibration_at_Γ_without_the_longitudinal_shift_in_cm⁻¹": 177, "highest_vibration_at_Γ_with_the_longitudinal_shift_in_cm⁻¹": 191}, "structure": {"cell": {"a": 6.234, "c": 12.729}, "sites": [["Hg", "2a", 0, 0, 0], ["In", "4d", 0, 0.5, 0.25], ["Te", "8i", 0.2782, 0.2782, 0.1139]], "relaxed_in": "r²SCAN+D4", "starting_structure": "a guess, made by ordering Hg and In as in a defect stannite, in the cell of an entry of the Crystallography Open Database"}, "notes_on_the_results": {"notes": ["Electronic permittivity ε∞, with the ions held: 9.78 in the plane of a and b and 9.62 along c, with a mean of 9.73. Well below the gap and above the vibrations, the mean gives a refractive index of 3.119, and the birefringence is 0.026, with the lower index for a field along c. In r²SCAN, whose gaps are usually too narrow, the least direct gap is only 0.89 eV, so the index and the figures that follow from it may be too large. In our tests r²SCAN's ε∞ was 7% above measurement in GaAs, but 29% in Cu₂O, whose band edge has d states.", "Born charges in e, as means over directions: Hg +2.70, In +2.83, Te −2.09 (principal values −2.72, −2.39 and −1.16).", "Static permittivity, with the ions free and the cell held: 13.5 in the plane of a and b and 16.1 along c, with a mean of 14.4. Of the 4.63 that the ions add to the mean, 1.48 comes from the vibration at 46 cm⁻¹ (kinetic energy 65% Hg and 32% Te), 1.09 from that at 155 cm⁻¹ (53% Te and 47% In) and 1.07 from that at 117 cm⁻¹ (59% Te and 34% Hg). The polar vibrations' mean frequency, weighted by what each adds and taken over inverse squares, is 72 cm⁻¹.", "Optical vibrations at Γ, without the longitudinal shift, in cm⁻¹: 38* (×2), 46*, 55, 63* (×2), 97, 117* (×2), 119*, 128, 129, 155* (×2), 156* (×2), 172, 177*. Those marked * are infrared-active. The lowest one's kinetic energy is 41% Hg, 35% Te and 25% In, and the highest one's 72% In and 27% Te. With the field that a long polar wave brings, the highest frequency in any direction is 191 cm⁻¹."], "on_the_method": {"caveats": ["In r²SCAN, whose gaps are usually too narrow, the least direct gap is only 0.89 eV, so the index and the figures that follow from it may be too large."]}}, "run_times": {"this_calculation": ["Our DFT code, r²SCAN+D4 finite-difference Γ-point phonons with their ground state (7 atoms, 5×5×5 k-mesh): 36 s on 16 vCPUs (AMD EPYC).", "Our DFT code, r²SCAN DFPT permittivity and Born charges with their ground state (7 atoms, 5×5×5 k-mesh, 10×10×10 non-uniform k-mesh for the field's response in a reduced basis): 2.5 min on 16 vCPUs (AMD EPYC).", "Together these used 49 vCPU-minutes."]}}